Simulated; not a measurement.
{"material": "amorphous Si₅₅C₂₀H₁₈N₇ at 2.066 g/cm³", "family": "covalent amorphous films", "design": {"base": "Si", "second": "N", "second_percent": 7, "third": "C", "third_percent": 20, "fourth": "H", "fourth_percent": 18, "packing": 86}, "nominal_atomic_percent": {"C": 20.0, "H": 18.0, "N": 7.0, "Si": 55.0}, "method": "One cell of this glass, which learned potentials quenched from the melt and DFT then relaxed. One cell's values scatter about the glass's. Springs hindered gas molecules from forming while it was hot, and where there is Si they also hinder any O from bonding to C or H. The density is an input. So fast a quench leaves far more dangling bonds than a real film has, and the composition may really crystallise or unmix. VASP then calculated the cells in r²SCAN+rVV10 at one k-point, without spin. A cell counts as relaxed if no force is over 0.15 eV/Å. A learned potential proposes how the ions follow a strain or a field, and directions in which it slides are pinned. That can leave one cell's modulus a fifth too high. The moduli are Voigt's averages, an upper bound. Neighbours are counted within 0.4 Å of the sum of their covalent radii but not across four-membered rings, and their means are over the atoms other than hydrogen. The mean bond length averages each kind of bond's median, and leaves out bonds to hydrogen. The formation energy is from the elements' crystals and molecules, whose runs had their own cutoff and k-meshes, with no correction. The electrons' responses are plain r²SCAN's. The spectrum is of independent electrons on a finer mesh, with the empty bands raised by HSE06's shift. The index is at 633 nm, from ε∞ in a finite field, with that spectrum's dispersion. A defect's absorption can pull a cell's index below √ε∞.", "check_against_measurements": {"summary": "Against measurements on deposited films, at their measured densities, this method's mean error, and its root-mean-square error in a change, were: Young's modulus 15% high and 31% (9 cases, and 4 with no value); index 31% high and 76% (10 cases, and 7 with no value); dielectric constant κ 4% low and 23% (13 cases, and 1 with no value). Over amorphous materials of all sorts, they were 1% high and 2% for 50 bond lengths, and 1% high and 13% for 53 coordination numbers. The index did no better than predicting no change. No formation energy or thermal conductivity was compared.", "properties": {"Young's modulus": {"bar": "missed, with an error in a change of 31%, against a bar of 22% and 143% for predicting no change", "least_change_taken_as_resolved": "37%"}, "dielectric constant κ": {"bar": "missed, with an error in a change of 23%, against a bar of 15% and 40% for predicting no change", "least_change_taken_as_resolved": "27%"}, "mean bond length": {"bar": "missed, with an error in a change of 2.7% among films, against a bar of 2% and 22% for predicting no change", "least_change_taken_as_resolved": "4%"}, "mean coordination number": {"bar": "missed, with an error in a change of 13% (15% among films), against a bar of 10% and 69% for predicting no change", "least_change_taken_as_resolved": "17%"}}, "failed": {"refractive index": "an error in a change of 76%, against a bar of 3.5% and 18% for predicting no change"}}, "atoms_in_the_cell": {"C": 22, "H": 20, "N": 8, "Si": 61}, "density_g_per_cm3": 2.066, "youngs_modulus_gpa": 96.404, "mean_coordination": 3.758, "mean_bond_length_angstrom": 2.042, "formation_energy_ev_per_atom": 0.106, "pressure_gpa": -3.979, "bulk_modulus_gpa": 48.61, "shear_modulus_gpa": 41.217, "hse06_gap_between_levels_at_gamma_ev": 0.504, "failures": ["It gave no response to a field. Its ε∞ was very uneven or far too large, as a level in the gap can make it, and is left out."], "structure_from_the_learned_potential": {"cubic_cell_side_angstrom": 11.925, "positions_angstrom": {"C": [[5.416, 9.699, 9.74], [8.352, 3.332, 2.421], [11.689, 5.599, 5.433], [9.392, 7.388, 4.134], [1.427, 4.952, 3.221], [3.729, 5.553, 6.374], [10.697, 5.244, 1.602], [9.086, 7.827, 1.245], [4.078, 8.613, 6.923], [6.386, 7.162, 5.43], [11.419, 2.909, 3.605], [2.035, 7.785, 4.662], [4.322, 6.781, 9.307], [7.328, 9.349, 3.186], [2.93, 11.808, 10.287], [3.144, 8.586, 11.393], [6.08, 7.58, 0.057], [8.014, 5.203, 11.866], [11.368, 10.023, 4.722], [10.589, 6.7, 10.84], [11.882, 7.664, 2.863], [4.61, 10.061, 1.304]], "H": [[0.007, 9.643, 7.937], [0.92, 10.291, 11.44], [9.015, 0.965, 1.313], [2.623, 4.04, 0.483], [5.463, 1.972, 5.487], [5.443, 2.226, 3.084], [7.356, 0.817, 3.009], [6.52, 1.506, 7.951], [3.856, 4.207, 1.947], [1.718, 7.258, 7.344], [10.723, 4.148, 7.397], [9.34, 4.715, 9.485], [9.133, 1.963, 4.714], [5.55, 11.346, 3.483], [6.77, 1.629, 0.812], [0.485, 1.166, 9.821], [9.605, 11.418, 11.118], [9.803, 3.128, 0.107], [8.222, 6.868, 9.692], [0.732, 7.904, 9.599]], "N": [[8.966, 4.615, 4.543], [10.743, 6.829, 7.961], [4.14, 6.155, 3.637], [0.593, 5.365, 8.86], [7.272, 6.228, 2.687], [6.122, 4.375, 4.465], [4.638, 8.979, 4.036], [3.562, 3.46, 4.401]], "Si": [[0.323, 11.588, 5.386], [4.373, 11.23, 9.142], [1.469, 3.175, 0.095], [0.613, 4.07, 4.711], [2.706, 3.869, 5.88], [10.213, 8.298, 11.762], [6.555, 4.445, 10.787], [9.561, 3.122, 3.884], [2.219, 0.399, 3.564], [3.514, 7.764, 3.48], [11.821, 1.05, 3.559], [5.234, 6.297, 11.021], [3.282, 11.475, 1.538], [8.666, 9.588, 1.807], [6.8, 10.508, 6.601], [7.056, 7.1, 7.29], [3.191, 1.18, 11.68], [0.386, 8.169, 1.123], [5.127, 2.442, 10.699], [6.735, 4.88, 8.339], [8.178, 10.367, 4.657], [6.121, 0.843, 9.225], [3.017, 6.829, 10.635], [7.534, 7.536, 3.869], [9.409, 7.355, 7.014], [2.128, 10.051, 10.593], [7.484, 6.769, 0.974], [1.3, 10.221, 8.405], [5.14, 8.229, 8.494], [7.815, 1.641, 1.869], [0.819, 6.508, 4.048], [10.195, 6.981, 2.494], [5.059, 9.065, 11.577], [2.632, 0.154, 5.855], [1.589, 0.527, 9.045], [3.307, 10.298, 7.236], [7.533, 4.684, 3.488], [7.089, 10.563, 9.342], [9.806, 5.943, 5.214], [11.769, 5.999, 0.173], [0.766, 9.051, 3.859], [5.162, 5.77, 5.005], [5.41, 8.791, 5.625], [3.52, 3.42, 9.2], [9.22, 4.193, 0.977], [2.819, 7.304, 6.362], [3.098, 8.815, 1.358], [8.772, 10.176, 11.218], [11.538, 5.391, 7.347], [10.212, 10.973, 3.411], [1.627, 4.82, 10.17], [3.253, 4.708, 3.188], [0.17, 4.045, 2.152], [5.198, 2.907, 4.37], [5.561, 9.964, 2.928], [9.016, 5.835, 10.402], [2.662, 2.042, 7.449], [11.665, 6.821, 9.385], [9.896, 8.88, 5.257], [4.432, 5.29, 8.144], [1.259, 10.258, 1.897]]}}, "structure_relaxed_by_dft": {"cubic_cell_side_angstrom": 11.925, "positions_angstrom": {"C": [[5.377, 9.706, 9.758], [8.334, 3.315, 2.408], [11.698, 5.593, 5.407], [9.403, 7.392, 4.125], [1.455, 4.949, 3.197], [3.742, 5.549, 6.387], [10.698, 5.264, 1.614], [9.094, 7.826, 1.231], [4.053, 8.601, 6.943], [6.371, 7.214, 5.401], [11.418, 2.917, 3.574], [2.045, 7.773, 4.677], [4.356, 6.754, 9.348], [7.342, 9.379, 3.192], [2.855, 11.815, 10.274], [3.096, 8.594, 11.402], [6.082, 7.603, 0.082], [8.018, 5.206, 11.872], [11.408, 10.021, 4.746], [10.595, 6.681, 10.803], [11.897, 7.679, 2.865], [4.615, 10.089, 1.296]], "H": [[0.043, 9.598, 7.814], [0.835, 10.259, 11.409], [8.64, 1.116, 0.814], [2.698, 4.089, 0.467], [5.417, 2.122, 5.74], [5.555, 2.089, 3.328], [7.536, 0.703, 2.889], [6.477, 1.583, 7.993], [3.919, 4.164, 1.957], [1.697, 7.233, 7.354], [10.708, 4.122, 7.357], [9.464, 4.514, 9.628], [9.141, 1.941, 4.71], [5.552, 11.402, 3.48], [6.354, 1.768, 1.09], [0.371, 1.109, 9.838], [9.642, 11.423, 11.024], [9.851, 3.147, 0.132], [8.244, 6.642, 9.567], [0.743, 7.91, 9.565]], "N": [[8.979, 4.609, 4.511], [10.737, 6.809, 7.951], [4.151, 6.173, 3.627], [0.598, 5.346, 8.821], [7.292, 6.234, 2.68], [6.128, 4.397, 4.465], [4.613, 9.035, 4.031], [3.583, 3.475, 4.425]], "Si": [[0.355, 11.605, 5.394], [4.312, 11.237, 9.14], [1.512, 3.249, 0.109], [0.626, 4.065, 4.694], [2.698, 3.872, 5.889], [10.184, 8.27, 11.714], [6.537, 4.466, 10.792], [9.549, 3.101, 3.87], [2.215, 0.37, 3.549], [3.514, 7.781, 3.472], [11.839, 1.062, 3.588], [5.182, 6.284, 11.102], [3.293, 11.49, 1.506], [8.676, 9.589, 1.806], [7.096, 10.005, 6.779], [7.078, 7.324, 7.227], [3.157, 1.198, 11.662], [0.349, 8.225, 1.134], [5.107, 2.463, 10.748], [6.855, 4.907, 8.26], [8.222, 10.394, 4.665], [6.049, 0.878, 9.236], [3.016, 6.793, 10.699], [7.534, 7.553, 3.857], [9.441, 7.334, 6.978], [2.07, 10.052, 10.595], [7.486, 6.783, 0.961], [1.271, 10.229, 8.379], [5.089, 8.213, 8.534], [7.667, 1.688, 1.783], [0.832, 6.5, 4.031], [10.196, 6.997, 2.497], [5.047, 9.064, 11.586], [2.661, 0.114, 5.817], [1.497, 0.552, 9.03], [3.281, 10.287, 7.231], [7.536, 4.689, 3.476], [7.026, 10.609, 9.396], [9.816, 5.93, 5.187], [11.751, 6.075, 0.217], [0.807, 9.043, 3.887], [5.168, 5.792, 5.004], [5.347, 8.81, 5.618], [3.623, 3.401, 9.142], [9.222, 4.202, 0.986], [2.808, 7.282, 6.375], [3.093, 8.841, 1.375], [8.792, 10.204, 11.216], [11.525, 5.366, 7.32], [10.27, 10.971, 3.427], [1.69, 4.787, 10.073], [3.287, 4.702, 3.179], [0.178, 4.056, 2.138], [5.219, 2.921, 4.504], [5.569, 10.013, 2.931], [9.066, 5.721, 10.395], [2.628, 2.017, 7.473], [11.685, 6.813, 9.356], [9.929, 8.877, 5.238], [4.518, 5.318, 8.146], [1.26, 10.294, 1.947]]}}, "run_times": ["melt and quenches on learned NEPs in LAMMPS, and an anneal on PET-MAD-S 1.6, 6 runs (111 to 113 atoms): 5,145 to 5,403 s each on 4 vCPUs (AMD EPYC).", "r²SCAN+rVV10 relaxation in VASP, 6 runs (111 to 113 atoms): 563 to 923 s each on 16 vCPUs (AMD EPYC, Intel Xeon).", "r²SCAN response to a field in VASP, 4 runs (111 to 113 atoms): 1,235 to 2,557 s each on 16 vCPUs (AMD EPYC, Intel Xeon).", "r²SCAN+rVV10 force constants in VASP, 4 runs (111 to 113 atoms): 581 to 975 s each on 16 vCPUs (AMD EPYC, Intel Xeon).", "r²SCAN+rVV10 elastic constants in VASP, 6 runs (111 to 113 atoms): 910 to 1,923 s each on 16 vCPUs (AMD EPYC, Intel Xeon).", "HSE06 levels in VASP, 4 runs (111 to 113 atoms): 91 to 169 s each on 16 vCPUs (AMD EPYC).", "r²SCAN optical spectrum in VASP, 4 runs (111 to 113 atoms): 462 to 964 s each on 16 vCPUs (AMD EPYC, Intel Xeon).", "r²SCAN response to a field in VASP (again, by damped steps, as the Born charges had missed their sum rule) (111 atoms): 11,716 s on 16 vCPUs (AMD EPYC)."]}